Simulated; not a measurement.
{"step": "SiH3N(CH3)2* → N(CH3)2* + SiH3*", "covered_by": "Cl*, 14 in the cell, or 9.1 a nm²", "face": "NbSi₂(10-12)", "about": "Part of a network of reactions for the thermal atomic layer deposition of NbSi2 on itself. The slab was cut from the crystal at rev-vdW-DF2's lattice (a = 4.810, c = 6.607 Å), and is 7.6 Å thick, with its lowest 52% of atoms held and Si outermost. In rev-vdW-DF2 it had the lowest surface energy, by only 1 to 3%, of 24 endings of 6 low-index faces that aren't polar, each in its smallest cell, at chemical potentials midway between those of the film's equilibria with its two neighbouring solids. In rev-vdW-DF2's tests of this slab with Cl, CO and an adatom, a finer k-mesh than the energies' moved an energy of adsorption by up to 0.006 eV (0.5%), a wider cell (where the site was the same) by 0.01 eV (1.0%), and more held layers by 0.03 eV (2.5%), where the percentages are of those energies' mean size.", "method": "Plane-wave PAW DFT in our DFT code. rev-vdW-DF2 made the structures and vibrations, from starts that learned potentials proposed, and r²SCAN+rVV10, optB88-vdW and RPBE are single points on those structures. optB88-vdW is close kin to rev-vdW-DF2, so their agreement shows little. RPBE has no dispersion, so it binds large fragments too weakly, to the slab and to each other. A star marks what is adsorbed. Energies are electronic, with no zero-point energy unless they say so. PET-MAD ran with D3 dispersion. The slab is Nb27Si60, with its lowest 45 atoms held, in a cell of 1.53 nm² by 25 Å, with a dipole correction. Its k-mesh is 2×2 shifted for structures and 3×3 shifted for energies, which are extrapolated from a Gaussian smearing of 0.2 eV. Each energy had a search for lower electronic states. rev-vdW-DF2's also tested for a magnet, and the other methods have spin only where it found one. In a bond or a structure the slab's atoms are marked (s) and the layer's (l), and z is from the slab's highest atom under the layer alone. Atoms count as bonded within 1.22 times the sum of their covalent radii plus 0.1 Å, and hollows of different stacking aren't told apart. Wavenumbers are with the slab held still, so by the reduced mass the stretch of a bond to one of its atoms is too low, by up to about half where that atom is much the lighter. The layer is held still too, so the stretch of a heavy atom's bond to one of its light atoms can be several times too low. The layer's copies are spectators, and whatever the equation names is added to them. Every structure has that same count, which stay whole on the slab but are arranged anew, and its energy is taken against the layer alone, as its own search arranged it, which needn't be the lowest way. What is added can squeeze the spectators into the rest of a small cell, which can cost more than on a wide face at this coverage. Only a metal atom that is added, bare or in a complex, may bond to spectators, and not if one of its ligands is their like. Any other bond to one counts as another species, and so as another step. Whether such a layer would form, or last at a process's temperature, isn't tested here. Each reactant and product is at its lowest found, in a cell of its own with the whole layer. But SiH3N(CH3)2* was sought by landing the free molecule, so a lower form may lie behind a barrier. A path may pass through such a form, and the values still count from the given one.", "the_layer_alone_in_rev-vdW-DF2": {"copies_by_their_bonds": {"Cl to 1 Nb and 1 Si": 9, "Cl to 1 Si": 4, "Cl to 2 Nb": 1}, "it_rebuilds_the_face": "It moves atoms of the slab by up to about 1.6 Å."}, "search": "The learned potential PET-MAD began 18 scans and 40 guesses with the bonds half made, tried tops in 64 further arrangements of the spectators, and refined the lowest. DFT tried 2 of its lowest paths, and a lower one may exist. Moves between sites, of the spectators too, are taken to be faster than the step.", "known_errors": ["Against 15 barriers of small molecules on Ru, Rh, Ir and NiAl, derived from measurements (three are those of functionals that match molecular beams, one of them RPBE), the mean absolute error was 0.41 eV (46% of the mean size) in rev-vdW-DF2, 0.50 (55%) in r²SCAN+rVV10, 0.35 (39%) in optB88-vdW and 0.16 (18%) in RPBE. On average rev-vdW-DF2 put the 7 from the gas 0.56 eV (77%) too low, the 5 splittings on the surface 0.29 eV (31%) too low and the 3 recombinations 0.28 eV (22%) too high. In rev-vdW-DF2, 29 differences between them of over 0.2 eV (0.87 on average) were 58% off, and 86% had the right sign. So rev-vdW-DF2 missed our pass mark (0.2 eV and 25%, with differences under 50% off and 85% right in sign). RPBE met it. Trends between faces are barely tested. No measured case had a halogen, a precursor or a large ligand, or was on Mo or a silicide.", "That check is of clean faces. Among spectators only two values were checked, water's binding among O on Ru and CO's barrier to burning among O on Rh (with 0.44 of a layer, against the measured 0.5), and the mean absolute error was 0.18 eV (20% of the mean size) in rev-vdW-DF2, 0.33 (37%) in r²SCAN+rVV10, 0.18 (21%) in optB88-vdW and 0.27 (30%) in RPBE. These are too few for a pass.", "A lower arrangement may exist. A fragment that is no step's reactant has seldom had such a start.", "Of 161 random states and tops on covered faces, a search twice as long from another seed found one lower by over 0.1 eV for 29 (18%), by 1.12 eV at most, and only a higher one for 25. It found one for 1 of the 2 that had none.", "In 14 random cases with no spin in the narrower cells, VASP's r²SCAN+rVV10 gave the saddles' heights over their two ends within 0.008 eV of this program's on average (1.0% of their mean size), and 0.04 eV at worst."], "outcome": "The top is a saddle that was converged on DFT's forces, with a negative curvature along its mode. DFT relaxations from its two sides gave the structures before and after it. Those could stop at 0.05 eV/Å, so either may be a shelf and no true minimum.", "top_above_the_reactants_eV": {"covered": {"rev-vdW-DF2": 1.16, "r²SCAN+rVV10": 1.34, "optB88-vdW": 1.5, "RPBE": 2.11, "range": "0.95 eV, 62% of their mean size (0.34 eV without RPBE)"}, "clean": {"rev-vdW-DF2": 0.31, "r²SCAN+rVV10": 0.38, "optB88-vdW": 0.31, "RPBE": 0.35}}, "top_above_the_free_molecule_eV": {"covered": {"r²SCAN+rVV10": 0.86, "optB88-vdW": 0.87, "RPBE": 2.41, "signs": "agree"}, "clean": {"rev-vdW-DF2": -1.4, "r²SCAN+rVV10": -1.45, "optB88-vdW": -1.21, "RPBE": -0.21}}, "rise_of_the_top_from_the_clean_face_eV": {"r²SCAN+rVV10": 2.32, "RPBE": 2.61, "signs": "agree"}, "entrance": {"about": "A rough estimate of what it costs to get through the layer. PET-MAD pressed the molecule through the layer onto the slab and lifted it off in several ways, and DFT relaxed only the highest point of the lowest one or two, with the height of its centre held and springs that keep its bonds from stretching far, which can raise it. A point whose layer then moved by over 0.8 Å is passed over, so the easiest way in may be lower. It lay 1.9 Å from the slab. That is no saddle, it includes any rearranging of the layer, and the factor has no entropy. In rev-vdW-DF2 it takes 1.4 eV/Å to hold it there, so it's on a steep slope, and the top lies elsewhere.", "above_the_free_molecule_eV": {"rev-vdW-DF2": 0.44, "r²SCAN+rVV10": 0.38, "optB88-vdW": 0.41, "RPBE": 1.81, "range": "1.43 eV, 188% of their mean size (0.06 eV without RPBE)", "signs": "agree"}, "°C": [200, 300, 400], "log10_Boltzmann_factor": {"rev-vdW-DF2": [-4.7, -3.9, -3.3], "r²SCAN+rVV10": [-4.1, -3.4, -2.9], "optB88-vdW": [-4.3, -3.6, -3.0], "RPBE": [-19.3, -15.9, -13.5], "range": [15.2, 12.5, 10.6], "range_without_RPBE": [0.6, 0.5, 0.4]}}, "rates": {"about": "By transition-state theory, at kT/h over the highest in free energy of the top and the two sides, with no tunnelling, diffusion or count of equivalent paths. Where two fragments meet, a constant is per site, and is to be multiplied by both coverages. The adsorbate's atoms vibrate harmonically on a rigid slab, with imaginary modes and those under 50 cm⁻¹ raised to that, which understates the entropy of what is loosely bound. They leave out the layer's own vibrations and the entropy of its arrangements. The products apart have no energy here, so no rise to them is counted.", "°C": [200, 300, 400], "forward": {"rev-vdW-DF2_zero_point_change_to_the_top_eV": -0.05, "rev-vdW-DF2_prefactor_over_the_top_at_300_°C_per_s": "7.9e+09", "log10_rate_constant_per_s": {"rev-vdW-DF2": [-1.9, 0.1, 1.5], "r²SCAN+rVV10": [-3.8, -1.5, 0.2], "optB88-vdW": [-5.5, -2.9, -1.0], "RPBE": [-12.0, -8.2, -5.6], "range": [10.1, 8.3, 7.1], "range_without_RPBE": [3.6, 3.0, 2.5]}}, "from_the_gas": {"about": "Of an ideal gas that is trapped at every collision, and then either leaves or takes this step, on 15 sites a nm². It assumes a free way to where the path begins, which may be a ready hole in the layer, so the real chance may be orders of magnitude lower, as by the entrance's factor.", "collisions_per_site_and_s_at_10_Pa": [9300.0, 8500.0, 7800.0], "log10_chance_per_collision_if_the_way_in_is_free": {"rev-vdW-DF2": [-13.9, -12.6, -11.6], "r²SCAN+rVV10": [-15.8, -14.1, -12.9], "optB88-vdW": [-15.9, -14.2, -13.0], "RPBE": [-32.2, -27.7, -24.5], "range": [18.3, 15.1, 12.9], "range_without_RPBE": [2.0, 1.6, 1.4]}}}, "in_rev-vdW-DF2": {"apart": {"SiH3N(CH3)2*": "it lies clear of the slab", "SiH3*": "Si to 1 Si"}, "along_the_path": {"before": {"eV_against_the_top_on_the_structures_mesh": -0.62, "parting_N5–Si10_Å": 1.89, "bonded": "N to 1 Si; Si to 2 Nb and 1 Si; H to 1 Nb (×2)"}, "top": {"eV_against_the_top_on_the_structures_mesh": 0.0, "parting_N5–Si10_Å": 2.69, "bonded": "N to 1 Si; Si to 2 Nb and 3 Si; H to 1 Nb (×2)"}, "after": {"eV_against_the_top_on_the_structures_mesh": -0.02, "parting_N5–Si10_Å": 3.0, "bonded": "N to 1 Si; Si to 2 Nb and 3 Si; H to 1 Nb (×2)"}}, "at_the_top": {"bonds_to_the_slab_Å": {"N5–Si(s)": [1.77], "Si10–Si(s)": [2.5, 2.74, 2.75], "Si10–Nb(s)": [2.54, 2.65], "H12–Nb(s)": [1.88], "H13–Nb(s)": [1.84]}, "own_bonds_Å": {"C1–N5": 1.46, "N5–C6": 1.46, "Si10–H11": 1.48, "Si10–H12": 1.8, "Si10–H13": 1.79}, "bader_charge_e": -0.92, "bader_charges_e": {"C1": 0.33, "N5": -1.42, "C6": 0.33, "Si10": 1.2}, "work_function_eV": {"the_layer_alone": 5.21, "with_it": 5.12}, "wavenumbers_cm-1": "110i 124 161 174 210 236 259 286 298 316 334 522 559 612 627 690 774 821 946 1036 1068 1109 1143 1232 1390 1412 1418 1429 1436 1458 1501 1621 2182 2890 2905 2933 2962 3034 3066", "to_the_nearest_spectators_Å": ["H2–Cl(l) 2.44", "H9–Cl(l) 2.81", "H8–Cl(l) 2.89"], "structure_Å": "C1 0.00 0.00 2.34; H2 -0.74 0.71 1.96; H3 -0.48 -0.62 3.12; H4 0.82 0.57 2.82; N5 0.49 -0.88 1.29; C6 1.39 -1.88 1.85; H7 2.18 -1.41 2.46; H8 0.83 -2.58 2.49; H9 1.89 -2.46 1.07; Si10 -1.85 -1.82 0.36; H11 -1.98 -1.86 1.84; H12 -1.83 -0.03 0.16; H13 -0.47 -2.97 0.38; Si(s) 0.48 -0.65 -0.47; Nb(s) -1.83 -0.17 -1.71; Nb(s) -0.52 -3.02 -1.45; Si(s) -4.19 -1.16 -0.91; Si(s) -2.87 -3.90 -0.58; Cl(l) -1.51 2.86 1.11; Cl(l) 3.12 -4.66 -0.18; Cl(l) 0.68 -5.39 1.80"}}, "notes": ["SiH3N(CH3)2* is bound differently on the clean face (N to 1 Si; Si to 2 Nb and 1 Si; H to 1 Nb (×2)), so the two faces' values are of unlike states.", "In RPBE the reactant lies above the free molecule at this structure, so barriers and rates from that state mean little there."], "doubts": ["Some of these results are doubtful; see the notes after them."], "notes_on_the_results": {"doubts": ["SiH3N(CH3)2*, with the layer, moves an atom of the slab by about 1.55 Å, so it doesn't simply lie on the face as that was cut.", "In rev-vdW-DF2 1 of 7 starts of SiH3N(CH3)2* didn't stay as they were. The lowest of those became SiH2N(CH3)2* + H*, 0.13 eV below the given state, which may be short-lived.", "In rev-vdW-DF2 2 of 3 starts of SiH3N(CH3)2* on the clean face didn't stay as they were. The lowest of those became SiH2N(CH3)2* + H*, 0.33 eV below the given state, which may be short-lived.", "On PET-MAD 14 of 112 starts of SiH3N(CH3)2* on the clean face broke up, so it may split as it lands. Its state is only the lowest that stayed whole.", "SiH3*, with the layer, moves an atom of the slab by about 1.6 Å, so it doesn't simply lie on the face as that was cut.", "In rev-vdW-DF2 1 of 5 starts of SiH3* didn't stay as they were. The lowest of those moved an atom of the surface by 2.3 Å, 0.53 eV above the given state.", "The top, with the layer, moves an atom of the slab by about 1.87 Å, so it doesn't simply lie on the face as that was cut."]}, "run_times": ["a search for a fragment's layers with the learned potential PET-MAD (107 atoms): 3,596 s on 16 vCPUs (AMD EPYC).", "anneals by molecular dynamics, and relaxations with a learned potential, and not DFT (101 atoms): 86 s on one shared H100.", "relaxations with a learned potential, and not DFT (101 atoms): 1 s on one shared H100.", "rev-vdW-DF2 relaxation of a slab in our DFT code, 5 runs (101 atoms): 80 to 189 s each on 16 vCPUs (AMD EPYC, Intel Xeon).", "rev-vdW-DF2 single point on a slab in our DFT code, with a search for lower electronic states, 4 runs (101 to 114 atoms): 35 to 594 s each on 16 vCPUs (AMD EPYC, Intel Xeon).", "a search for a fragment's poses with the learned potential PET-MAD (100 atoms): 944 s on 16 vCPUs (AMD EPYC).", "a search for a step's saddles with the learned potential PET-MAD, 2 runs (100 to 114 atoms): 413 to 2,258 s each on 16 vCPUs (AMD EPYC).", "a search for a fragment's poses among spectators with the learned potential PET-MAD (114 atoms): 2,143 s on 16 vCPUs (AMD EPYC).", "rev-vdW-DF2 search for a saddle and its ends in our DFT code, with the learned potential PET-MAD choosing the steps (114 atoms): 592 s on 16 vCPUs (AMD EPYC).", "r²SCAN+rVV10 single point on a slab in our DFT code, with a search for lower electronic states, 2 runs (101 to 114 atoms): 215 to 291 s each on 16 vCPUs (Intel Xeon).", "optB88-vdW single point on a slab in our DFT code, with a search for lower electronic states, 2 runs (101 to 114 atoms): 52 to 152 s each on 16 vCPUs (AMD EPYC, Intel Xeon).", "RPBE single point on a slab in our DFT code, with a search for lower electronic states, 2 runs (101 to 114 atoms): 27 to 170 s each on 16 vCPUs (AMD EPYC, Intel Xeon).", "rev-vdW-DF2 force constants of an adsorbate by finite differences in our DFT code, 3 runs (114 atoms): 479 to 1,010 s each on 16 vCPUs (AMD EPYC, Intel Xeon)."]}